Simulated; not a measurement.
{"formula": "K2FeC4O4", "space_group": "Fddd", "property": "band gap under pressure", "method": {"name": "r²SCAN, from cells of slightly less and more volume with the shape and atoms relaxed, at 0 K", "program": "dft", "known_error": "In our tests of r²SCAN on nine mostly stiff crystals without moments, the gap's dE/d ln V was on average 1.0 eV from the measured one and its dE/dP 7 meV per GPa, though a soft crystal's error per GPa can be many times that."}, "notes": ["The remaining notes are on the crystal's structure and ground state.", "The gap in r²SCAN is typically 20 to 30% too narrow, by our tests."], "caution": "Some of these results are doubtful; see the notes after them.", "structure": {"origin_choice": 2, "cell": {"a": 5.538, "b": 11.521, "c": 22.958}, "sites": [["K", "16g", 0.125, 0.125, 0.4483], ["Fe", "8a", 0.125, 0.125, 0.125], ["C", "32h", 0.0739, 0.3009, 0.3305], ["O", "32h", 0.0327, 0.2552, 0.9501]], "relaxed_in": "r²SCAN", "starting_structure": "a measured one from the Crystallography Open Database"}, "values": {"gap_slope_with_pressure_meV_per_GPa": -30.4, "gap_slope_with_log_volume_eV": 0.67, "least_direct_gap_slope_with_log_volume_eV": 0.71, "hydrostatic_bulk_modulus_GPa": 22.1}, "ground_state": {"method": "r²SCAN", "program": "dft", "energy_above_hull_meV_per_atom": 330, "band_gap_eV": 3.86, "magnetic_order": "none"}, "notes_on_the_results": {"notes": ["With 2% less and more volume (steps of 0.02 in ln V), and the shape and atoms relaxed, the pressure changes by +0.46 and −0.42 GPa, which is a bulk modulus of 22.1 GPa. Each 1% of volume changes a by 0.02%, b by 0.45% and c by 0.53%.", "The r²SCAN gap changes by −14 meV when squeezed and by +12 meV when stretched, so dE/d ln V is 0.67 eV and dE/dP is −30.4 meV per GPa.", "The least direct gap changes by −15 meV when squeezed and by +13 meV when stretched, so its dE/d ln V is 0.71 eV and its dE/dP is −32.2 meV per GPa.", "A slope of under 1 eV in the volume is within the method's error, so even its sign is unsure."]}, "run_times": {"this_property": ["r²SCAN relaxation in a fixed cell, 6 runs (22 atoms, 160 k-points): from 12 s to 23 s (both of those: 3 steps) on 16 vCPUs, summing to 99 s.", "r²SCAN single point with band energies, 3 runs (22 atoms, 32 k-points, bands at 25 k-points): 5 s each on 16 vCPUs (AMD EPYC), summing to 15 s.", "Together these used 30 vCPU-minutes."]}}